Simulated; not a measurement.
{"formula": "GaAl2Sb3", "space_group": "Cc", "property": "Seebeck coefficient against doping and temperature", "of": {"carriers": "electrons"}, "method": {"name": "Boltzmann equation at a constant relaxation time, on HSE06's bands with spin–orbit coupling, as our own script fitted them to its levels and r²SCAN's", "program": "The DFT code and BoltzTraP2 26.3.1"}, "notes": ["BoltzTraP2 interpolated the bands from 715 k-points that symmetry leaves distinct, and misses further points near the edges by about 2 meV.", "Each mass is that of one parabolic band with as many electrons and the same conductivity or Seebeck coefficient.", "The values without an axis are for grains of all orientations side by side. In so low a symmetry the axes are the conductivity's principal ones, which are found anew at each doping and temperature.", "While one sign of carrier conducts, the coefficient depends on how the relaxation time changes with energy, and not on its length. The second set of values has scattering in proportion to the density of states, which in doped crystals missed measurements by more, nearly always falling short, and sometimes had the wrong sign.", "The highest power factor is sought among the dopings of 10¹⁷ to 10²¹ per cm³ that give the coefficient the carriers' own sign, and leave the Fermi level within 0.5 eV of the gap.", "Doping only moves the Fermi level in the static crystal's bands, which is crude at 10²¹ per cm³. Phonon drag and polarons are left out, and whether the crystal can be so doped or so heated isn't calculated.", "The remaining notes are on the crystal's structure and ground state.", "The gap in r²SCAN+rVV10 is typically 20 to 30% too narrow, by our tests.", "With spin–orbit coupling a gap in r²SCAN+rVV10 is usually too narrow, so it needn't be nearer the real one than the gap without."], "caution": "Some of these results are doubtful; see the notes after them.", "values": {"net_doping_per_cm3": [1e+18, 1e+19, 1e+20, 1e+21], "seebeck_coefficient_microvolt_per_K": {"300 K": [-544, -348, -166, -49], "600 K": [-639, -442, -249, -92], "900 K": [-693, -495, -300, -125]}, "seebeck_coefficient_with_scattering_by_density_of_states_microvolt_per_K": {"300 K": [-434, -248, -111, -28], "600 K": [-568, -372, -190, -57], "900 K": [-630, -435, -243, -83]}, "seebeck_coefficient_by_axis_microvolt_per_K": {"best conducting": {"300 K": [-546, -351, -171, -48], "600 K": [-645, -447, -253, -91], "900 K": [-696, -499, -303, -125]}, "second": {"300 K": [-548, -351, -163, -51], "600 K": [-634, -436, -244, -94], "900 K": [-693, -496, -301, -128]}, "third": {"300 K": [-538, -343, -165, -49], "600 K": [-638, -440, -248, -90], "900 K": [-688, -490, -295, -121]}}, "conductivity_over_relaxation_time_1e18_per_ohm_m_s": {"300 K": [0.11, 1.1, 10, 78], "600 K": [0.095, 0.94, 9.1, 76], "900 K": [0.084, 0.84, 8.3, 72]}, "conductivity_over_relaxation_time_by_axis_1e18_per_ohm_m_s": {"best conducting": {"300 K": [0.12, 1.2, 12, 94], "600 K": [0.11, 1.1, 11, 91], "900 K": [0.099, 0.99, 9.7, 86]}, "second": {"300 K": [0.11, 1.1, 9.8, 70], "600 K": [0.088, 0.88, 8.4, 70], "900 K": [0.078, 0.77, 7.6, 67]}, "third": {"300 K": [0.11, 1.1, 9.6, 69], "600 K": [0.087, 0.87, 8.4, 67], "900 K": [0.077, 0.77, 7.5, 64]}}, "undoped_seebeck_coefficient_microvolt_per_K": {"900 K": -155}, "undoped_seebeck_coefficient_with_scattering_by_density_of_states_microvolt_per_K": {"900 K": 453}, "undoped_seebeck_coefficient_by_axis_microvolt_per_K": {"best conducting": {"900 K": -254}, "second": {"900 K": -93}, "third": {"900 K": -107}}, "undoped_conductivity_over_relaxation_time_1e18_per_ohm_m_s": {"900 K": 0.003}, "undoped_conductivity_over_relaxation_time_by_axis_1e18_per_ohm_m_s": {"best conducting": {"900 K": 0.0032}, "second": {"900 K": 0.0029}, "third": {"900 K": 0.0028}}, "undoped_carriers_of_each_sign_per_cm3": {"900 K": 1.9e+16}, "fermi_level_above_the_conduction_band_bottom_eV": {"300 K": [-0.08, -0.02, 0.05, 0.22], "600 K": [-0.24, -0.12, 0.0, 0.21], "900 K": [-0.43, -0.25, -0.06, 0.19]}, "conductivity_mass_in_electron_masses": {"300 K": [0.25, 0.25, 0.27, 0.36], "600 K": [0.3, 0.3, 0.31, 0.37], "900 K": [0.33, 0.33, 0.34, 0.39]}, "seebeck_mass_in_electron_masses": {"300 K": [1.5, 1.5, 1.5, 1.7], "600 K": [1.5, 1.6, 1.6, 1.6], "900 K": [1.6, 1.6, 1.6, 1.6]}, "highest_power_factor_over_relaxation_time_1e10_W_per_m_K2_s": {"300 K": 29, "600 K": 71, "900 K": 120}, "doping_at_that_power_factor_per_cm3": {"300 K": 1e+20, "600 K": 4e+20, "900 K": 7e+20}, "seebeck_coefficient_at_that_power_factor_microvolt_per_K": {"300 K": -153, "600 K": -146, "900 K": -154}, "gap_of_these_bands_eV": 1.35}, "structure": {"cell": {"a": 7.518, "b": 13.024, "c": 7.519, "beta": 109.38}, "sites": [["Ga", "4a", 0, 0.0828, 0], ["Al", "4a", -0.0003, 0.2496, 0.5], ["Al", "4a", 0.0005, 0.4165, 1.0003], ["Sb", "4a", 0.1244, 0.0826, 0.3736], ["Sb", "4a", 0.1244, 0.2489, 0.8752], ["Sb", "4a", 0.1266, 0.4166, 0.3756]], "relaxed_in": "r²SCAN+rVV10", "starting_structure": "a calculated one from the Alexandria database"}, "ground_state": {"method": "r²SCAN+rVV10", "program": "dft", "energy_above_hull_meV_per_atom": 3, "magnetic_order": "none"}, "notes_on_the_results": {"notes": ["The bands are r²SCAN's, corrected by a fit to HSE06's own levels at 50 k-points. Near the edges the fit misses a point that is left out of it by about 10 meV, on average.", "The bands have a gap of 1.35 eV, against a gap of 1.08 eV in r²SCAN with spin–orbit coupling.", "Within 0.3 eV of their bottom, the conduction bands have minima at the zone-boundary point k = (0, 1, 0) (one valley), at Γ (one valley, 0.01 eV higher), at the zone-boundary point k = (0.5, 0.5, −0.5) (2 valleys, 0.02 eV higher), at a point near k = (0.58, 0.22, −0.42) (4 valleys, 0.03 eV higher) and further off at other points. Here k is in the reciprocal axes of the conventional cell. Valleys with a barrier of under 15 meV between them count as one.", "The undoped values hang on the gap, and the coefficient above all on the assumption that electrons and holes have the same relaxation time. At 900 K the two sets disagree even in its sign, so the bands alone don't settle it. At 900 K they hold only for a perfect crystal, since a real one's defects can outnumber so few carriers. At 300 and 600 K the gap is too wide for the sums to give them."], "on_the_method": {"known_error": "In our only tests with gaps over 1 eV in r²SCAN, on three oxides and TiCoSb, whose gaps reach 2.2 eV, it fell short of all 14 measured coefficients, typically by a third."}}, "run_times": {"this_property": ["r²SCAN single point, 2 runs (12 atoms): 10 s (3×3×3 k-mesh) and 43 s (5×5×5 k-mesh) on 4 vCPUs.", "r²SCAN single point with band energies (12 atoms, 3×3×3 k-mesh, bands at 76 k-points): 12 s on 16 vCPUs (Intel Xeon).", "r²SCAN single point with band energies, 3 runs (12 atoms, 3×3×3 k-mesh): from 11 s (bands at 9 k-points) to 19 s (bands at 28 k-points) on 4 vCPUs (AMD EPYC), summing to 47 s.", "r²SCAN+SOC single point with band energies, 12 runs (12 atoms, 3×3×3 k-mesh): from 18 s (bands at 8 k-points) to 2.4 min (bands at 108 k-points) on 16 vCPUs, summing to 15 min.", "Gaussian-process model of a hybrid's correction to the bands, 4 runs: 6 to 9 s each on 4 vCPUs (AMD EPYC), summing to 30 s.", "HSE06+SOC single point with band energies, 4 runs (12 atoms, 18 k-points, light settings): from 2.2 min (bands at 9 k-points) to 3.8 min (bands at 12 k-points) on 32 vCPUs (AMD EPYC), summing to 13 min.", "BoltzTraP2, band interpolation and Boltzmann transport (12 atoms, 22 bands, 715 irreducible k-points): 37 s on 4 vCPUs (AMD EPYC).", "BoltzTraP2, band interpolation and search for valleys (12 atoms, 22 bands, 715 irreducible k-points): 28 s on 4 vCPUs (AMD EPYC).", "Together these used 11 vCPU-hours."]}}